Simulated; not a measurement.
{"formula": "SnVO4", "space_group": "I4_1md", "property": "band gap", "method": {"name": "HSE06, without phonons or spin–orbit coupling, but for the values that name the coupling", "program": "dft", "known_error": "In our tests on seven magnetic oxides of Ti or V, HSE06's gap was 0.9 to 2.2 eV wider than the measured one."}, "notes": ["Whether the gap is direct is judged in the zone of the magnetic cell, which is twice as large as the crystal's primitive cell and folds its bands.", "Excitations within a partly filled d shell can absorb light far below this gap.", "That is with the moments along c, and is only an estimate, since a magnet's band edges may be other states in the two methods.", "The remaining notes are on the crystal's structure and ground state.", "r²SCAN+U can choose the wrong magnetic order, or give one to a crystal that really has none.", "A U can give moments to a compound with one d electron that really has none, as it does the metal SrVO₃, and VO₂, whose ions really pair."], "structure": {"cell": {"a": 6.512, "c": 6.206}, "sites": [["Sn", "4a", 0, 0, 0], ["V", "4a", 0, 0, 0.4977], ["O", "8b", 0, 0.1907, 0.2625], ["O", "8b", 0, 0.2028, 0.7421]], "relaxed_in": "r²SCAN+U (U = 1 eV on V)", "starting_structure": "a calculated one from the Alexandria database"}, "values": {"band_gap_eV": 2.76, "gap_type": "direct", "least_direct_gap_eV": 2.76, "band_gap_with_spin_orbit_eV": 2.76, "sizes_of_the_largest_moments_within_atomic_spheres_μB": {"V": 0.83}}, "ground_state": {"method": "r²SCAN+U", "program": "dft", "energy_above_hull_meV_per_atom": 37, "band_gap_eV": 1.23, "band_gap_with_spin_orbit_eV": 1.23, "magnetic_order": "antiferromagnetic"}, "notes_on_the_results": {"notes": ["Spin–orbit coupling doesn't change the gap in r²SCAN+U on this structure, and so is taken not to change HSE06's.", "The remaining notes are on the crystal's structure and ground state.", "Another structure of this formula, one from the Materials Project in space group Cmmm, lies 13 meV per atom below the crystal."]}, "run_times": {"this_property": ["HSE06 single point with band energies (24 atoms, 30 k-points, bands at 5 k-points, spin-polarised): 14 min on 16 vCPUs (Intel Xeon)."]}}